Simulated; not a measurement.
{"formula": "CsZn4Sb3O12", "space_group": "R3", "property": "orbital make-up of the electronic states", "method": {"name": "r²SCAN, with Löwdin's projections of the states", "program": "our DFT code", "known_error": "In our tests on 61 crystals, our DFT code and VASP agreed within 0.05 eV on a centre and 1 point on a share nine times in ten, but another choice of orbitals often changes a share by 10 to 60% of itself, and typically moves a centre by 0.1 eV, or by 0.3 for an early metal's d and 0.7 for a metal's p."}, "notes": ["Our DFT code projects the states on free atoms' orbitals, made orthogonal by Löwdin's method, and our own script averages over energy, so counts and shares are approximate.", "A shell's centre is the mean energy of the middle 80% of its filled states, over all its element's atoms, and its marks are the means around their 10% and 90% points. Its count includes its share of the bonds, so a formally empty shell has one too.", "What a shell has below the lowest energy that is counted, as in the 2s bands of N, O and F, is left out, so its count can be short.", "In our tests against measurement (in arXiv:1505.05245 and arXiv:2007.11150), r²SCAN put the d states of Zn and Cd 1.6 to 3.2 eV too high.", "Energies are from the valence-band top, and states are counted down to −12 eV, or −17 for Cs 5p, Zn 3d and Sb 5s. A shell may have gaps between its marks, so its centre is a mean and needn't be a level. Weight in a distant band can pull a mark far out, and the centre too.", "The shares of the highest filled and the lowest empty state are means over any states that are degenerate with them. Those within 0.3 eV can differ, since a flatter band nearby can outweigh that state.", "The empty d shell of Cs isn't projected on, so the other atoms' shares take in part of that weight.", "These states are calculated without spin–orbit coupling, which would split Cs 5p and Sb 5p.", "The remaining notes are on the crystal's structure and ground state.", "The gap of an oxide of Zn, Cd, In or tetravalent Sn in r²SCAN is often half the real one."], "caution": "Some of these results are doubtful; see the notes after them.", "values": {"filled_shells": {"Cs 5p": {"electrons_per_atom": 5.9, "centre_eV": -5.65, "lower_mark_eV": -6.2, "upper_mark_eV": -3.1}, "Zn 3d": {"electrons_per_atom": 9.9, "centre_eV": -4.07, "lower_mark_eV": -5.2, "upper_mark_eV": -1.9}, "Sb 5s": {"electrons_per_atom": 0.7, "centre_eV": -8.08, "lower_mark_eV": -8.9, "upper_mark_eV": -5.5}, "Sb 5p": {"electrons_per_atom": 1.1, "centre_eV": -4.6, "lower_mark_eV": -6.0, "upper_mark_eV": -2.3}, "O 2p": {"electrons_per_atom": 5.2, "centre_eV": -2.44, "lower_mark_eV": -5.9, "upper_mark_eV": -0.4}}, "shares_within_0.3_eV_of_the_valence_band_top_percent": {"O 2p": 84, "Zn 3d": 12, "the rest": 3}, "shares_within_0.3_eV_of_the_conduction_band_bottom_percent": {"Sb 5s": 22, "O 2p": 17, "the rest": 61}, "shares_of_the_highest_filled_state_percent": {"O 2p": 86, "Zn 3d": 11, "the rest": 3}, "shares_of_the_lowest_empty_state_percent": {"Sb 5s": 22, "O 2p": 13, "the rest": 65}}, "structure": {"cell": {"a": 11.005, "c": 7.337}, "sites": [["Cs", "3a", 0, 0, 0.0003], ["Zn", "3a", 0, 0, 0.4889], ["Zn", "9b", 0.1147, 0.3638, 0.8996], ["Sb", "9b", 0.0189, 0.5737, 0.1427], ["O", "9b", 0.0145, 0.6076, 0.6427], ["O", "9b", 0.0546, 0.181, 0.3448], ["O", "9b", 0.1185, 0.3774, 0.6319], ["O", "9b", 0.1792, 0.6977, 0.3105]], "relaxed_in": "r²SCAN", "starting_structure": "a guess, made by putting other elements into another crystal's structure, and relaxing or resizing it with learned potentials"}, "ground_state": {"method": "r²SCAN", "program": "our DFT code", "energy_above_hull_meV_per_atom": 1, "magnetic_order": "none"}, "notes_on_the_results": {"notes": ["The highest energy at which Cs 5p holds most of the states is −5.90 eV, with no empty range between that and the next filled states.", "The rest of the states lies in shells that aren't named, such as most elements' outer s, or in no orbital, as between the atoms. At the conduction-band bottom it is so large that the named shells are a poor description. Most metals' empty p shells aren't projected on, so their neighbours' counts and shares take in part of that weight."]}, "run_times": {"this_property": ["Our DFT code, r²SCAN single point with density of states (20 atoms, 5×5×5 k-mesh, 10×10×10 k-mesh for the density of states): 2.4 min on 16 vCPUs (Intel Xeon)."]}}